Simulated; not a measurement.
{"formula": "Lu2FeGa8", "space_group": "P4/mmm", "property": "relaxed structure and formation energy", "method": {"name": "r²SCAN", "program": "dft", "known_error": "On magnetic metals in our tests, it missed measured formation enthalpies by 0.08 eV per atom and volumes by 2% on average. Its competing phases and elements may have used one too. Put on one zero, their energies agreed within 0.13 meV per atom in nine of ten, but about one magnetic run in fifty ended in another state."}, "notes": ["A learned potential took the relaxation's first steps, and DFT finished it. No distortion of lower symmetry was looked for, except any that an order of spins or orbitals brings, so the crystal may be unstable against one.", "The hull is built from a list of measured and predicted phases of these elements, in the same method. Most of those were relaxed by a learned potential and then loosely by DFT, which in a few left the potential's cell as it was.", "In our tests the cohesive energies of 22 transition metals missed by 0.4 eV per atom on average, and a compound carries its elements' errors in proportion.", "The states at the Fermi level are averaged over about 0.1 eV.", "A label such as Ga1 counts that element's sites, in the structure's order.", "Our list of phases has no other structure of this formula, so none was compared.", "r²SCAN puts the magnetic metals Cr, Fe and Co too low in energy beside many of their compounds, so one that has been made can seem unstable, most of all where that element is among its competing phases. In our tests, the formation energies of CoSb, Co₂P, Zr₂Co, HfCo₂, FeGe, FeSi and Cr₃Si lay about 0.1 to 0.2 eV per atom above measured ones, but those of Pt's alloys with Cr or Fe (CrPt₃, FePt, FePt₃ and Fe₃Pt) lay about as far below.", "r²SCAN can give a metal moments that are too large, or that the real one lacks, and can choose the wrong order."], "values": {"formation_energy_eV_per_atom": -0.408, "energy_above_hull_meV_per_atom": 4, "cohesive_energy_eV_per_atom": 3.68, "band_gap_eV": 0.0, "states_at_fermi_level_per_eV_per_atom": 0.32, "unenhanced_sommerfeld_coefficient_mJ_per_K2_per_mol_of_atoms": 0.75, "density_g_per_cm3": 8.46, "volume_Å3_per_atom": 17.2, "magnetic_order": "antiferromagnetic", "kind_of_order_is_decided_in_this_method": true, "net_moment_μB_per_formula_unit": 0.0, "dimensions_of_bonding": 3, "is_polar": false, "nearest_neighbours_Å": {"Fe–Ga": 2.46, "Ga–Ga": 2.61, "Lu–Ga": 2.93}, "neighbours": {"Lu": "12 Ga (4 at 2.93, 4 at 2.94 and 4 at 2.95 Å)", "Fe": "8 Ga at 2.46 Å [cube]", "Ga1": "8 Ga (4 at 2.94 and 4 at 2.96 Å) and 4 Lu at 2.95 Å [cuboctahedron]", "Ga2": "8 Ga (4 at 2.92 and 4 at 2.96 Å) and 4 Lu at 2.94 Å [cuboctahedron]", "Ga3": "2 Fe at 2.46 Å, 7 Ga (1 at 2.61, 2 at 2.92 and 4 at 2.94 Å) and 2 Lu at 2.93 Å"}, "shortest_distances_of_other_pairs_Å": {"Lu–Fe": 3.38}, "lowest_mixture_of_other_formulas": [{"formula": "LuFeGa5", "space_group": "P4/mmm", "share_of_atoms": 0.636, "formation_energy_eV_per_atom": -0.36, "structure_is_by_analogy": true}, {"formula": "LuGa3", "space_group": "Pm-3m", "share_of_atoms": 0.364, "formation_energy_eV_per_atom": -0.503, "structure_is_from": "the Materials Project"}], "energy_above_that_mixture_meV_per_atom": 4}, "structure": {"cell": {"a": 4.161, "c": 10.928}, "sites": [["Lu", "2g", 0, 0, 0.3088], ["Fe", "1a", 0, 0, 0], ["Ga", "2e", 0, 0.5, 0.5], ["Ga", "2h", 0.5, 0.5, 0.307], ["Ga", "4i", 0, 0.5, 0.1196]], "relaxed_in": "r²SCAN", "before_relaxation": {"source": "a calculated one from the Materials Project", "space_group": "P4/mmm", "cell": {"a": 4.247, "c": 10.959}, "sites": [["Lu", "2g", 0, 0, 0.3035], ["Fe", "1a", 0, 0, 0], ["Ga", "2e", 0, 0.5, 0.5], ["Ga", "2h", 0.5, 0.5, 0.304], ["Ga", "4i", 0, 0.5, 0.1162]]}}, "notes_on_the_results": {"notes": ["The formation energy is relative to hcp Lu (ferromagnetic in r²SCAN, unlike the real metal; the moments lower it by about 25 meV per atom), ferromagnetic bcc Fe and α-Ga.", "The relaxed crystal is itself among the listed phases, one from the Materials Project, and the Materials Project or the COD lists a sample in its space group."]}, "run_times": {"relaxation_and_ground_state": ["r²SCAN single point, 5 runs (11 atoms): from 12 s (256 k-points, light settings) to 25 s (256 k-points, spin-polarised, light settings) on 4 vCPUs (AMD EPYC), summing to 1.8 min.", "r²SCAN single point, 6 runs (spin-polarised): from 11 s (22 atoms, 100 k-points, light settings) to 29 s (11 atoms, 432 k-points) on 16 vCPUs (AMD EPYC), summing to 2.0 min.", "r²SCAN relaxation, 4 runs (spin-polarised): from 19 s (11 atoms, 196 k-points, 6 steps) to 39 s (22 atoms, 100 k-points, 6 steps) on 16 vCPUs (AMD EPYC), summing to 1.8 min.", "r²SCAN single point with band energies (22 atoms, 243 k-points, bands at 60 k-points, spin-polarised): 42 s on 16 vCPUs (AMD EPYC).", "Together these used 80 vCPU-minutes."]}}